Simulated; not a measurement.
{"material": "amorphous SiO₂/largely crystalline HfO₂ with an oxide layer of 75% Nb and 25% Te", "family": "dipole layers between amorphous silica and largely crystalline hafnia", "design": {"dopant": "Te", "codopant": "Nb", "share": 75}, "added_cations_1e14_per_cm2": {"Nb": 5.44, "Te": 1.81}, "method": "Learned potentials made this structure. NEP89 quenched the two films, and PET-MAD relaxed them, and then, with every mass set to 25 u, melted the middle of the stack at 5000 K, held it at 3200 K for 4.5 ps, cooled it to 1400 K in 9 ps and then to 100 K, and relaxed it. r²SCAN at 500 eV (PAW, Γ point, dipole correction) then relaxed it for up to 12 steps, towards 0.12 eV/Å. Atoms tagged 0 stayed where the potentials put them, and those tagged 2 moved as one body. The undoped stacks' and crystalline oxides' values were calculated beforehand in the DFT code, with the same PAW files. A threshold shift is the vacuum step of a blank, which is the same stack with a layer of HfO₂, less this stack's.", "check_against_measurements": "This method missed its check: for six elements, differences between mean shifts were 0.32 V off, where 0.25 was allowed and predicting no change gives 0.44. That supports a large change's direction, and not its size. The other quantities are unchecked. No measured shift was compared for Nb. No measured shift was compared for Te.", "limits": "There is no silicon channel, gate metal or fixed charge, and the layer was put at the interface by hand. The potentials have no explicit long-range electrostatics. PET-MAD's energies favour large dipoles more than r²SCAN's do, so it probably exaggerates differences between layers. The slab's free faces can set its gap. The melt's height is fixed by an assumed volume for each oxide, which the added thickness mostly repeats.", "note": "This is one small glass. Its step scatters from glass to glass by 0.6 to 1.2 V, depending on the layer, so only the mean of many is a prediction. A state's shares are as the DFT code divides it among the atoms, and another division would give other shares.", "zero_of_the_shifts": "The blank only adds HfO₂ to HfO₂, which should shift nothing, yet its vacuum step lies 0.26 ± 0.05 V from that of the stack with no layer, for an unknown cause. So the zero of these shifts is unsure by about that much, and those from the blank were mostly more negative than the measured ones.", "threshold_shift_of_all_cells_V": {"mean": -0.487, "standard_error": 0.064, "cells": 126, "mean_from_the_stack_with_no_layer": -0.21}, "r2SCAN": {"vacuum_step_hafnia_less_silica_eV": 0.496, "slab_gap_eV": 2.247, "highest_filled_state_shares": {"O": 0.95, "Si": 0.0, "Hf": 0.05, "Nb": 0.0, "Te": 0.0}, "lowest_empty_state_shares": {"O": 0.33, "Si": 0.0, "Hf": 0.05, "Nb": 0.58, "Te": 0.04}, "threshold_shift_V": -2.423, "largest_force_left_eV_per_angstrom": 0.038, "dopants": {"Nb": {"effective_coordination_number": 4.48, "oxygen_bond_angstrom": 1.896, "share_of_its_oxygens_on_Si": 0.19, "share_of_its_oxygens_on_Hf": 0.58}, "Te": {"effective_coordination_number": 3.04, "oxygen_bond_angstrom": 1.894, "share_of_its_oxygens_on_Si": 0.5, "share_of_its_oxygens_on_Hf": 0.33}}, "Si_O_Si_bridges": 43, "oxygens_on_one_Si": 10, "O_O_bonds": 0}, "structure_from_the_learned_potentials": {"cell_angstrom": [10.5, 10.5, 30.0], "elements": "O O O O Si O O Si Si Si O O Si O O O O Si Si O O O O O Si Si O Si O O O O O Si Si Si O Si Si Si Si O O O O O O Si O O O O O O O O O O Si Si Si O O Si O O Si O O O Si O O O O O Hf O O Hf O O O O Hf O O O O O O O Hf O Hf O Hf O O Hf O O Hf Hf Hf Hf O Hf Hf O O Hf O O Hf O O O O O O Hf Hf O Hf O O O O O Hf Hf Hf O O Hf O Hf O O Hf O O O Nb O Nb O O O O O O Nb O Nb O O O O Te O Nb O O Te O O Nb O O", "tags": "101101000001100010010001011001010111111110001101100101011110111010010001211112222122122111112211122211121112211212122121211121121212222212211222111111111111111111111111111", "positions_angstrom": [[2.936, 7.156, 9.645], [8.428, 9.501, 7.404], [1.255, 2.547, 9.581], [1.3, 5.711, 13.52], [6.46, 1.243, 5.928], [5.189, 8.314, 13.719], [7.334, 5.438, 5.645], [0.918, 10.482, 6.442], [5.293, 10.36, 8.172], [8.407, 6.592, 6.103], [3.147, 2.494, 6.011], [8.662, 10.008, 13.74], [7.04, 7.685, 10.856], [2.041, 4.934, 5.981], [6.105, 4.55, 7.894], [6.341, 0.931, 7.52], [5.268, 0.076, 9.749], [0.314, 2.493, 8.255], [7.405, 8.448, 8.1], [1.865, 9.954, 10.039], [0.814, 1.424, 7.164], [8.409, 8.034, 5.273], [5.873, 8.886, 7.711], [4.67, 5.191, 10.139], [0.693, 5.272, 6.849], [3.747, 8.096, 13.073], [5.225, 1.266, 11.935], [3.574, 0.929, 6.056], [9.287, 2.164, 8.648], [5.328, 2.756, 9.707], [3.861, 0.274, 7.532], [3.358, 9.428, 12.23], [2.281, 0.068, 5.544], [0.553, 9.449, 9.222], [2.449, 6.14, 14.575], [0.637, 5.104, 12.21], [3.707, 6.783, 12.096], [1.361, 6.738, 9.56], [9.033, 1.241, 9.98], [5.399, 1.568, 13.518], [2.073, 10.176, 11.621], [7.872, 6.982, 7.595], [10.147, 10.115, 5.493], [5.003, 0.852, 5.258], [7.396, 8.288, 12.282], [0.308, 7.947, 9.738], [0.218, 3.897, 7.514], [5.846, 1.409, 10.464], [2.067, 1.284, 11.792], [9.927, 5.966, 6.078], [1.153, 6.205, 8.076], [5.464, 7.645, 10.472], [7.592, 0.254, 5.267], [2.73, 7.72, 14.267], [3.555, 4.084, 8.022], [7.482, 1.31, 10.427], [8.384, 8.083, 21.08], [3.945, 1.589, 14.317], [0.98, 2.304, 11.17], [6.264, 4.364, 6.263], [4.181, 6.68, 10.554], [9.767, 10.338, 9.643], [1.027, 5.745, 10.785], [4.898, 4.13, 8.935], [9.905, 1.834, 11.244], [6.743, 2.852, 5.813], [3.355, 4.049, 6.396], [1.123, 3.584, 12.104], [0.94, 9.397, 7.646], [4.732, 4.597, 5.707], [8.635, 9.6, 5.795], [7.67, 8.573, 9.678], [4.503, 9.615, 22.927], [8.547, 2.882, 16.047], [8.616, 0.855, 21.074], [5.598, 4.18, 20.978], [5.618, 4.618, 14.618], [7.272, 0.869, 24.687], [1.974, 9.614, 22.721], [0.732, 2.616, 24.309], [7.271, 7.872, 24.698], [2.937, 6.099, 19.075], [7.271, 4.364, 24.693], [4.828, 4.37, 24.735], [10.489, 2.508, 16.215], [4.828, 7.864, 24.738], [4.507, 2.618, 22.922], [0.604, 7.864, 20.776], [0.362, 7.97, 17.63], [6.218, 0.346, 14.2], [0.742, 4.336, 20.881], [5.423, 3.205, 16.051], [5.977, 2.616, 24.315], [9.75, 9.615, 22.93], [4.468, 4.508, 19.419], [8.244, 9.671, 19.006], [6.879, 2.797, 20.595], [4.83, 0.868, 24.738], [7.223, 6.124, 22.738], [5.975, 9.615, 24.319], [6.819, 5.535, 13.165], [3.146, 7.882, 20.985], [9.351, 0.846, 19.258], [0.726, 6.116, 24.311], [2.107, 2.693, 20.565], [1.933, 9.46, 20.636], [8.385, 2.582, 18.783], [3.389, 7.866, 23.206], [5.971, 6.117, 24.319], [5.44, 6.138, 18.474], [6.703, 0.896, 17.149], [8.636, 7.868, 23.22], [1.914, 6.022, 16.092], [7.221, 9.617, 22.734], [9.813, 4.041, 19.564], [4.506, 6.118, 22.919], [10.084, 4.37, 24.74], [8.127, 7.076, 18.19], [2.025, 7.869, 24.685], [6.062, 0.979, 20.537], [9.752, 6.12, 22.926], [1.678, 6.121, 20.652], [6.952, 9.726, 20.66], [2.756, 0.799, 20.995], [3.392, 4.367, 23.203], [2.484, 0.057, 16.304], [6.581, 5.649, 15.986], [1.978, 2.618, 22.721], [5.545, 8.551, 20.064], [2.025, 4.363, 24.678], [4.199, 7.784, 18.933], [3.394, 0.866, 23.204], [8.64, 4.368, 23.218], [10.085, 0.868, 24.738], [9.754, 2.62, 22.926], [0.73, 9.614, 24.311], [0.344, 9.9, 19.317], [8.642, 0.867, 23.215], [2.025, 0.864, 24.675], [0.342, 2.201, 19.694], [9.469, 8.008, 19.479], [1.976, 6.122, 22.725], [10.083, 7.864, 24.742], [7.227, 2.622, 22.732], [0.268, 6.027, 17.042], [9.522, 5.201, 12.473], [10.418, 10.278, 14.041], [5.183, 8.321, 17.238], [10.462, 0.824, 17.285], [10.356, 6.019, 19.166], [8.468, 4.134, 20.978], [0.104, 4.099, 17.513], [0.805, 9.63, 12.487], [6.607, 7.09, 17.151], [3.792, 5.26, 14.441], [6.914, 9.089, 14.003], [3.137, 4.474, 21.091], [0.107, 1.566, 14.405], [7.324, 8.267, 15.547], [3.213, 3.002, 18.954], [7.799, 4.708, 11.847], [2.072, 2.766, 15.995], [1.151, 9.699, 17.359], [7.679, 6.172, 10.649], [6.138, 2.996, 13.517], [3.577, 1.705, 16.234], [9.582, 6.064, 15.815], [2.642, 9.197, 18.618], [6.963, 2.596, 17.124], [0.38, 9.318, 15.523], [6.027, 3.341, 18.668]]}, "structure_after_r2SCAN": {"cell_angstrom": [10.5, 10.5, 30.0], "elements": "O O O O Si O O Si Si Si O O Si O O O O Si Si O O O O O Si Si O Si O O O O O Si Si Si O Si Si Si Si O O O O O O Si O O O O O O O O O O Si Si Si O O Si O O Si O O O Si O O O O O Hf O O Hf O O O O Hf O O O O O O O Hf O Hf O Hf O O Hf O O Hf Hf Hf Hf O Hf Hf O O Hf O O Hf O O O O O O Hf Hf O Hf O O O O O Hf Hf Hf O O Hf O Hf O O Hf O O O Nb O Nb O O O O O O Nb O Nb O O O O Te O Nb O O Te O O Nb O O", "tags": "101101000001100010010001011001010111111110001101100101011110111010010001211112222122122111112211122211121112211212122121211121121212222212211222111111111111111111111111111", "positions_angstrom": [[2.923, 7.161, 9.668], [8.428, 9.501, 7.404], [1.252, 2.57, 9.576], [1.319, 5.733, 13.537], [6.46, 1.243, 5.928], [5.173, 8.436, 13.763], [7.334, 5.438, 5.645], [0.918, 10.482, 6.442], [5.293, 10.36, 8.172], [8.407, 6.592, 6.103], [3.147, 2.494, 6.011], [8.694, 10.063, 13.772], [7.024, 7.736, 10.873], [2.041, 4.934, 5.981], [6.105, 4.55, 7.894], [6.341, 0.931, 7.52], [5.27, 0.1, 9.75], [0.314, 2.493, 8.255], [7.405, 8.448, 8.1], [1.835, 9.978, 10.049], [0.814, 1.424, 7.164], [8.409, 8.034, 5.273], [5.873, 8.886, 7.711], [4.658, 5.2, 10.129], [0.693, 5.272, 6.849], [3.767, 8.158, 13.07], [5.249, 1.359, 11.96], [3.574, 0.929, 6.056], [9.287, 2.164, 8.648], [5.328, 2.761, 9.694], [3.861, 0.274, 7.532], [3.377, 9.452, 12.166], [2.281, 0.068, 5.544], [0.542, 9.456, 9.227], [2.418, 6.25, 14.613], [0.634, 5.133, 12.237], [3.784, 6.818, 12.115], [1.352, 6.74, 9.569], [9.032, 1.245, 9.984], [5.395, 1.71, 13.55], [2.071, 10.215, 11.632], [7.872, 6.982, 7.595], [10.147, 10.115, 5.493], [5.003, 0.852, 5.258], [7.335, 8.411, 12.27], [0.298, 7.95, 9.725], [0.218, 3.897, 7.514], [5.847, 1.43, 10.479], [2.1, 1.329, 11.767], [9.927, 5.966, 6.078], [1.153, 6.205, 8.076], [5.467, 7.662, 10.409], [7.592, 0.254, 5.267], [2.691, 7.809, 14.219], [3.555, 4.084, 8.022], [7.483, 1.318, 10.427], [8.476, 8.331, 21.178], [3.954, 1.714, 14.363], [0.983, 2.329, 11.171], [6.264, 4.364, 6.263], [4.192, 6.698, 10.558], [9.748, 10.338, 9.625], [1.003, 5.761, 10.797], [4.898, 4.13, 8.935], [9.918, 1.83, 11.24], [6.743, 2.852, 5.813], [3.355, 4.049, 6.396], [1.104, 3.611, 12.101], [0.94, 9.397, 7.646], [4.732, 4.597, 5.707], [8.635, 9.6, 5.795], [7.686, 8.574, 9.669], [4.596, 9.883, 23.039], [8.55, 2.988, 16.1], [8.722, 1.12, 21.181], [5.689, 4.429, 21.087], [5.611, 4.776, 14.726], [7.365, 1.137, 24.799], [2.067, 9.882, 22.833], [0.825, 2.884, 24.422], [7.364, 8.14, 24.811], [3.043, 6.363, 19.182], [7.364, 4.632, 24.805], [4.921, 4.638, 24.848], [10.505, 2.684, 16.26], [4.921, 8.132, 24.85], [4.6, 2.886, 23.034], [0.701, 8.109, 20.837], [0.429, 8.209, 17.7], [6.246, 0.503, 14.223], [0.831, 4.602, 20.946], [5.459, 3.36, 16.123], [6.07, 2.884, 24.428], [9.843, 9.883, 23.042], [4.56, 4.761, 19.535], [8.348, 9.931, 19.116], [6.974, 3.055, 20.716], [4.923, 1.136, 24.85], [7.316, 6.392, 22.85], [6.068, 9.883, 24.431], [6.894, 5.669, 13.312], [3.242, 8.153, 21.089], [9.446, 1.11, 19.371], [0.819, 6.384, 24.424], [2.194, 2.954, 20.671], [2.022, 9.72, 20.754], [8.456, 2.812, 18.863], [3.482, 8.134, 23.319], [6.064, 6.385, 24.431], [5.573, 6.404, 18.635], [6.668, 1.085, 17.334], [8.729, 8.136, 23.332], [1.843, 6.208, 16.116], [7.314, 9.885, 22.846], [9.895, 4.291, 19.645], [4.598, 6.386, 23.031], [10.177, 4.638, 24.852], [8.227, 7.352, 18.206], [2.118, 8.137, 24.797], [6.156, 1.241, 20.65], [9.845, 6.388, 23.038], [1.783, 6.374, 20.766], [7.053, 9.999, 20.777], [2.829, 1.06, 21.092], [3.484, 4.635, 23.316], [2.529, 0.243, 16.356], [6.532, 5.838, 16.091], [2.071, 2.886, 22.833], [5.647, 8.829, 20.179], [2.118, 4.631, 24.79], [4.301, 8.044, 19.064], [3.486, 1.134, 23.316], [8.732, 4.636, 23.331], [10.178, 1.136, 24.851], [9.847, 2.888, 23.038], [0.823, 9.882, 24.423], [0.451, 10.167, 19.413], [8.735, 1.135, 23.328], [2.118, 1.132, 24.787], [0.443, 2.462, 19.765], [9.535, 8.25, 19.582], [2.068, 6.39, 22.837], [10.176, 8.132, 24.855], [7.32, 2.89, 22.844], [0.205, 6.26, 17.088], [9.525, 5.247, 12.52], [10.442, 10.402, 14.101], [5.248, 8.543, 17.341], [10.532, 1.052, 17.374], [10.396, 6.254, 19.218], [8.574, 4.377, 21.065], [0.06, 4.327, 17.514], [0.829, 9.718, 12.545], [6.654, 7.304, 17.241], [3.779, 5.39, 14.54], [6.911, 9.229, 14.02], [3.228, 4.737, 21.198], [0.096, 1.699, 14.451], [7.306, 8.427, 15.564], [3.288, 3.274, 19.052], [7.776, 4.785, 11.981], [2.095, 2.931, 16.035], [1.22, 9.912, 17.489], [7.644, 6.204, 10.743], [6.086, 3.166, 13.538], [3.593, 1.873, 16.284], [9.536, 6.324, 15.847], [2.722, 9.431, 18.706], [6.994, 2.768, 17.242], [0.437, 9.522, 15.599], [6.106, 3.596, 18.761]]}, "run_times": ["melt and quench of 2 cells with the learned potential PET-MAD, 64 runs (171 atoms): 3,088 to 7,959 s each on 4 vCPUs (AMD EPYC, Intel Xeon).", "r²SCAN relaxation, 128 runs (171 atoms): 127 to 1,144 s each on 16 vCPUs (AMD EPYC, Intel Xeon).", "HSE06 single point, 4 runs (171 atoms): 452 to 833 s each on 16 vCPUs (AMD EPYC, Intel Xeon)."]}